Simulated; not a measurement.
{"formula": "Sr3AgZn3", "space_group": "C2/m", "property": "Bader charges", "method": {"name": "r²SCAN, with Bader's analysis of the density", "program": "our DFT code", "known_error": "In our tests on over 100 crystals, our DFT code's and VASP's mean charges of an element differed by 0.01 e in the median, and by about 0.3 e at most, in perchlorates, where our DFT code's match a calculation with all the electrons."}, "notes": ["Sites are numbered by element in the order of the structure's list, and are given only where an element's atoms differ by 0.05 e or more.", "A Bader charge is not an oxidation state: in a salt it's usually smaller, and in an alloy it also counts how the atoms share the space.", "Our own script averages the atoms' charges, and gives any maximum of the density on a bond between two like atoms of a non-metal or metalloid to those atoms.", "Electrons between the atoms, as in an electride, count as an atom's unless the density has a maximum there."], "structure": {"cell": {"a": 11.368, "b": 4.714, "c": 15.8, "beta": 110.34}, "sites": [["Sr", "4i", 0.0472, 0, 0.3892], ["Sr", "4i", 0.1069, 0, 0.9225], ["Sr", "4i", 0.2598, 0, 0.2342], ["Ag", "4i", 0.2482, 0, 0.6048], ["Zn", "4i", 0.3701, 0, 0.4579], ["Zn", "4i", 0.408, 0, 0.9224], ["Zn", "4i", 0.4407, 0, 0.7681]], "relaxed_in": "r²SCAN", "starting_structure": "a calculated one from the Alexandria database"}, "values": {"mean_charges_e": {"Sr": 1.26, "Ag": -0.96, "Zn": -0.94}, "charges_of_unlike_sites_e": {"Sr1": 1.32, "Sr2": 1.23, "Sr3": 1.25, "Zn1": -0.47, "Zn2": -1.24, "Zn3": -1.12}, "mean_basin_volumes_Å3": {"Sr": 23.2, "Ag": 30.4, "Zn": 32.9}}, "ground_state": {"method": "r²SCAN", "program": "our DFT code", "energy_above_hull_meV_per_atom": 23, "magnetic_order": "none"}, "run_times": {"this_property": ["Our DFT code, r²SCAN single point with Bader charges (14 atoms, 288 k-points): 31 s on 16 vCPUs (AMD EPYC)."]}}